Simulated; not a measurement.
{"formula": "FeMoO4", "space_group": "P2_1/c", "property": "orbital make-up of the electronic states", "method": {"name": "r²SCAN+U (U = 2.5 eV on Fe and 2.7 eV on Mo), with Löwdin's projections of the states", "program": "our DFT code", "known_error": "In our tests on eleven compounds of Cr to Ni, VASP's U, which acts on other orbitals than our DFT code's, gave the d states 1 to 9 points more of the valence edge, in one made the lowest empty state another band's, and moved the d states' centre up by up to 0.4 eV and the anion's p down by up to 0.6 in the five where those were compared, while another choice of orbitals often changes a share by 10 to 60% of itself."}, "notes": ["Our DFT code projects the states on free atoms' orbitals, made orthogonal by Löwdin's method, and our own script averages over energy, so counts and shares are approximate.", "A shell's centre is the mean energy of the middle 80% of its filled states, over all its element's atoms, and its marks are the means around their 10% and 90% points. Its count includes its share of the bonds, so a formally empty shell has one too.", "What a shell has below the lowest energy that is counted, as in the 2s bands of N, O and F, is left out, so its count can be short.", "Energies are from the valence-band top, and states are counted down to −12 eV. A shell may have gaps between its marks, so its centre is a mean and needn't be a level. Weight in a distant band can pull a mark far out, and the centre too.", "The U lowers the filled states of the shell that it acts on and raises the empty ones, so these figures depend on its size.", "The shares of the highest filled and the lowest empty state are means over any states that are degenerate with them. Those within 0.3 eV can differ, since a flatter band nearby can outweigh that state.", "The rest of the states lies in shells that aren't named, such as most elements' outer s, or in no orbital, as between the atoms. Most metals' empty p shells aren't projected on, so their neighbours' counts and shares take in part of that weight.", "The remaining notes are on the crystal's structure and ground state.", "In our tests on oxides, the gap in r²SCAN with a U missed measured ones by 0.5 eV on average, and was about as often too wide as too narrow.", "r²SCAN+U can choose the wrong magnetic order, or give one to a crystal that really has none."], "caution": "The crystal's structure or ground state is in some doubt; see the notes after the results.", "structure": {"cell": {"a": 5.48, "b": 8.61, "c": 8.156, "beta": 122.52}, "sites": [["Fe", "4e", 0.1536, 0.0487, 0.3839], ["Mo", "4e", 0.3567, 0.6895, 0.6044], ["O", "4e", 0.1338, 0.6396, 0.0409], ["O", "4e", 0.1945, 0.5638, 0.4049], ["O", "4e", 0.3006, 0.25, 0.8393], ["O", "4e", 0.3991, 0.5938, 0.8129]], "relaxed_in": "r²SCAN+U (U = 2.5 eV on Fe and 2.7 eV on Mo)", "starting_structure": "a calculated one from the Alexandria database"}, "values": {"filled_shells": {"Fe 3d": {"electrons_per_atom": 6.1, "centre_eV": -3.43, "lower_mark_eV": -6.3, "upper_mark_eV": -0.4}, "Mo 4d": {"electrons_per_atom": 3.4, "centre_eV": -5.6, "lower_mark_eV": -6.8, "upper_mark_eV": -3.5}, "O 2p": {"electrons_per_atom": 4.9, "centre_eV": -4.14, "lower_mark_eV": -6.4, "upper_mark_eV": -2.2}}, "shares_within_0.3_eV_of_the_valence_band_top_percent": {"Fe 3d": 87, "O 2p": 9, "Mo 4d": 2, "the rest": 1}, "shares_within_0.3_eV_of_the_conduction_band_bottom_percent": {"Mo 4d": 51, "O 2p": 27, "Fe 3d": 14, "the rest": 8}, "shares_of_the_highest_filled_state_percent": {"Fe 3d": 87, "O 2p": 11, "Mo 4d": 2, "the rest": 1}, "shares_of_the_lowest_empty_state_percent": {"Mo 4d": 50, "O 2p": 24, "Fe 3d": 17, "the rest": 9}}, "ground_state": {"method": "r²SCAN+U", "program": "our DFT code", "energy_above_hull_meV_per_atom": 34, "magnetic_order": "antiferromagnetic"}, "notes_on_the_results": {"notes": ["The remaining notes are on the crystal's structure and ground state.", "Another structure of this formula, one built by analogy with a form of MnMoO₄, in space group P2/c, lies 26 meV per atom below the crystal.", "Another structure of this formula, one from the Materials Project in space group P-1, lies 14 meV per atom below the crystal.", "The electrons with a U may settle in several states, and this is the lowest that a search found in this cell."]}, "run_times": {"this_property": ["Our DFT code, r²SCAN+U single point with density of states (48 atoms, 36 k-points, 288-point k-mesh for the density of states, spin-polarised): 11 min on 16 vCPUs (Intel Xeon)."]}}